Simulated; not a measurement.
{"formula": "LuTaB4", "space_group": "Immm", "property": "optical response and colour of a metal", "method": {"name": "r²SCAN", "program": "dft", "known_error": "In our tests on 21 metals, its reflectance near 633 nm missed the measured one by 4 percentage points in the median, but by 19 to 28 in copper, TiN and AuAl₂, and in an earlier test by 38 in VN."}, "notes": ["The spectrum is that of independent particles, without local fields or spin–orbit coupling. The free electrons' damping isn't calculated, but taken as 0.1 eV. The transitions between bands are smeared by 0.1 eV, and their lifetimes, which would smooth peaks and dips, are left out.", "A reflectance is a flat surface's at normal incidence, and the colour is that of its mirror reflection in daylight. They and ε are means over polarisations. The film is free-standing and has that mean ε, and the sunlight is AM1.5G. The sphere is far smaller than the wavelength, and a value for a range is a mean over photon energy.", "The lowest plasmon is taken as the first energy at which ε₁ rises through zero with an ε₂ under 2, or under 5 if that zero is sharp. The strongest peak of energy loss can lie far higher. Over 8 eV ε₁ often grazes zero, so the plasmon can be many eV wide, and another zero could have counted. Its energy hasn't been tested against measurement."], "structure": {"cell": {"a": 3.134, "b": 5.423, "c": 6.94}, "sites": [["Lu", "2a", 0, 0, 0], ["Ta", "2c", 0.5, 0.5, 0], ["B", "8l", 0, 0.3348, 0.2498]], "relaxed_in": "r²SCAN", "starting_structure": "a calculated one from the Alexandria database"}, "values": {"unscreened_plasma_energy_of_free_electrons_eV": 4.47, "least_unscreened_plasma_energy_over_polarisations_eV": 4.4, "polarisation_of_plasmon_and_onset": "none, as they are those of the mean ε", "lowest_plasmon_eV": 21.65, "interband_onset_eV": null, "reflectance_percent": {"450 nm": 48, "550 nm": 52, "633 nm": 55, "650 nm": 56}, "permittivity_at_633_nm": {"ε1": -0.78, "ε2": 21}, "interband_ε2": {"0.5 eV": 27, "0.75 eV": 32, "1 eV": 35, "1.25 eV": 35, "1.5 eV": 27, "2 eV": 20, "3 eV": 13, "5 eV": 9.1}, "plasmonic_quality_−ε1/ε2_at_633_nm": 0.04, "colour_CIELAB": {"L*": 77, "a*": 2, "b*": 4, "C*": 5}, "sunlight_absorbed_by_an_opaque_piece_percent": 44, "daylight_through_a_10_nm_film_percent": 25, "width_of_hyperbolic_range_eV": 0.0, "absorption_of_a_small_sphere_in_water_um2_per_um3": {"400 to 700 nm": 15, "700 to 1350 nm": 4.7}, "mean_interband_ε2_from_800_to_2500_nm": 32}, "ground_state": {"method": "r²SCAN", "program": "dft", "energy_above_hull_meV_per_atom": 23, "magnetic_order": "none"}, "notes_on_the_results": {"notes": ["The free electrons' plasma energy is 4.47 eV (4.5 along a, 4.5 along b and 4.4 along c). The mean ε₁ first rises through zero at 0.73 eV, but with an ε₂ of 37 that is too damped to count as a plasmon. The lowest zero that is sharp, or has little loss, is the plasmon at 21.65 eV.", "Up to 8 eV, the mean ε₂ of the transitions between bands has a local peak of 35 at 1.1 eV. It is already over 1 at 0.3 eV, the lowest energy that is looked at, so no onset is given. A clear window, in which it stays under 1 just above the plasmon, is looked for only where the plasmon lies under 5 eV.", "The absorption of a small sphere of it in water has no strong, clear peak between 0.5 and 5 eV, but rises to 39 μm² per μm³ by 5 eV. The sphere's plasmon needs ε₁ near −3.5 and a small ε₂.", "From 1.26 eV to 1.90 eV, ε₁ is negative for one polarisation and positive for another, and that is the widest of several such stretches. But to count as hyperbolic it has to be larger in size than ε₂ in both, and no such range is 0.05 eV wide. Within that stretch it comes nearest at 1.58 eV, where ε is 2.0 + 24i along a, −1.5 + 27i along b and −2.2 + 26i along c.", "The remaining notes are on the crystal's structure and ground state.", "The crystal lies 23 meV per atom above another structure of this formula, one from our own calculations in space group P6/mmm."]}, "run_times": {"this_property": ["r²SCAN single point with independent-particle optics (6 atoms, 1,152 k-points, 57 bands, k·p interpolation between the k-points): 56 s on 4 vCPUs (Intel Xeon)."]}}